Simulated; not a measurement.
{"formula": "LaNiAuAl5", "space_group": "Imm2", "property": "relaxed structure and formation energy", "method": {"name": "r²SCAN", "program": "our DFT code", "known_error": "On alloys and other crystals with few anions or none in our tests, it missed measured formation enthalpies by 0.05 eV per atom and volumes by 1.5% on average. Its competing phases and elements may have used any of our builds. Put on one zero, their energies agreed within 0.13 meV per atom in nine of ten, but about one magnetic run in fifty ended in another state."}, "notes": ["A learned potential took the relaxation's first steps, and DFT finished it. No distortion of lower symmetry was looked for, except any that an order of spins or orbitals brings, so the crystal may be unstable against one.", "The values with spin–orbit coupling rest on a further run, with no atom moved. All the others leave it out. In our tests on six compounds, our DFT code and VASP differed by 0.01 eV per atom on average in the coupling's effect on the formation energy.", "The hull is built from a list of measured and predicted phases of these elements, in the same method. Most of those were relaxed by a learned potential and then loosely by DFT, which in a few left the potential's cell as it was.", "In our tests the cohesive energies of 22 transition metals missed by 0.4 eV per atom on average, and a compound carries its elements' errors in proportion.", "The states at the Fermi level are averaged over about 0.1 eV.", "A label such as Al1 counts that element's sites, in the structure's order.", "The formation energy is relative to double hcp La, ferromagnetic fcc Ni, fcc Au and fcc Al.", "Our list of phases has no other structure of this formula, so none was compared."], "values": {"formation_energy_eV_per_atom": -0.597, "energy_above_hull_meV_per_atom": 56, "cohesive_energy_eV_per_atom": 4.34, "band_gap_eV": 0.0, "states_at_fermi_level_per_eV_per_atom": 0.29, "unenhanced_sommerfeld_coefficient_mJ_per_K2_per_mol_of_atoms": 0.68, "density_g_per_cm3": 6.05, "volume_Å3_per_atom": 18.16, "magnetic_order": "none", "formation_energy_with_spin_orbit_eV_per_atom": -0.611, "band_gap_with_spin_orbit_eV": 0.0, "states_at_fermi_level_with_spin_orbit_per_eV_per_atom": 0.29, "dimensions_of_bonding": 3, "is_polar": true, "nearest_neighbours_Å": {"Ni–Al": 2.27, "Au–Al": 2.47, "La–Ni": 3.21}, "neighbours": {"La": "2 Ni at 3.21 Å, 2 Au at 3.30 Å and 14 Al at 3.31 to 3.77 Å", "Ni": "7 Al (1 at 2.27, 2 at 2.42 and 4 at 2.56 Å) and 2 La at 3.21 Å", "Au": "7 Al (1 at 2.47, 2 at 2.53 and 4 at 2.66 Å) and 2 La at 3.30 Å", "Al1": "1 Ni at 2.27 Å, 1 Au at 2.47 Å (Ni–Al–Au 180°), 8 Al (4 at 2.82 and 4 at 2.95 Å) and 2 La at 3.62 Å", "Al2": "1 Au at 2.53 Å, 2 Ni at 2.56 Å, 6 Al at 2.59 to 3.01 Å and 3 La (2 at 3.48 and 1 at 3.55 Å)", "Al3": "1 Ni at 2.42 Å, 2 Au at 2.66 Å, 6 Al at 2.88 to 3.01 Å and 3 La (2 at 3.31 and 1 at 3.77 Å)"}, "lowest_mixture_of_other_formulas": [{"formula": "LaAuAl3", "space_group": "I4mm", "share_of_atoms": 0.625, "formation_energy_eV_per_atom": -0.721, "structure_is_from": "the Materials Project"}, {"formula": "Ni2Al3", "space_group": "P-3m1", "share_of_atoms": 0.208, "formation_energy_eV_per_atom": -0.64, "structure_is_from": "the Materials Project"}, {"formula": "NiAl3", "space_group": "Pnma", "share_of_atoms": 0.167, "formation_energy_eV_per_atom": -0.412, "structure_is_from": "the Materials Project"}], "energy_above_that_mixture_meV_per_atom": 56}, "structure": {"cell": {"a": 4.093, "b": 7.239, "c": 9.805}, "sites": [["La", "2a", 0, 0, 0], ["Ni", "2b", 0, 0.5, 0.2473], ["Au", "2b", 0, 0.5, 0.7638], ["Al", "2b", 0, 0.5, 0.0159], ["Al", "4d", 0, 0.1786, 0.6625], ["Al", "4d", 0, 0.199, 0.3556]], "relaxed_in": "r²SCAN", "before_relaxation": {"source": "a calculated one from the Open Quantum Materials Database", "space_group": "Imm2", "cell": {"a": 4.104, "b": 7.293, "c": 9.847}, "sites": [["La", "2a", 0, 0, 0], ["Ni", "2b", 0, 0.5, 0.2492], ["Au", "2b", 0, 0.5, 0.7624], ["Al", "2b", 0, 0.5, 0.0158], ["Al", "4d", 0, 0.179, 0.6611], ["Al", "4d", 0, 0.2002, 0.3586]]}}, "notes_on_the_results": {"notes": ["No lower state came from starting with parallel or opposed spins."]}, "run_times": {"relaxation_and_ground_state": ["The learned potential PET-OMat, first guess at the structure, which DFT may not use (8 atoms): 8 s on 4 vCPUs (Intel Xeon).", "Our DFT code, r²SCAN single point, 8 runs (8 atoms): from 7 s (288 k-points, light settings) to 25 s (288 k-points, spin-polarised, light settings) on 4 vCPUs (AMD EPYC), summing to 2.2 min.", "Our DFT code, r²SCAN single point, 4 runs (16 atoms, spin-polarised, light settings): from 13 s (144 k-points) to 21 s (150 k-points) on 16 vCPUs (AMD EPYC), summing to 67 s.", "Our DFT code, r²SCAN relaxation, 2 runs (8 atoms): 10 s (288 k-points, 5 steps) and 17 s (576 k-points, 4 steps) on 16 vCPUs (AMD EPYC).", "Our DFT code, r²SCAN single point with band energies (8 atoms, 288 k-points, bands at 244 k-points): 12 s on 16 vCPUs (AMD EPYC).", "Our DFT code, r²SCAN single point with density of states (8 atoms, 135 k-points, 1,080-point k-mesh for the density of states): 19 s on 4 vCPUs (AMD EPYC).", "Our DFT code, r²SCAN+SOC single point with density of states (8 atoms, 135 k-points, 1,080-point k-mesh for the density of states): 25 s on 16 vCPUs (AMD EPYC).", "Together these used 45 vCPU-minutes."]}}